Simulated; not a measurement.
{"formula": "Y5Se2S5", "space_group": "C2/m", "property": "plasma frequency and Fermi velocity", "method": {"name": "r²SCAN", "program": "The DFT code and BoltzTraP2 26.3.1", "known_error": "In our tests on 28 metals, its plasma frequencies missed the measured ones by 13% in the median and were mostly too high, most of all in the magnets Fe and FeSn, at 1.7 and 2.6 times the measured."}, "notes": ["BoltzTraP2 interpolated the bands from 514 irreducible k-points. The sums over the Fermi surface are at 300 K, without spin–orbit coupling. The plasma frequency is Drude's, unscreened. All electrons are taken to have one mean free path λ, which isn't calculated. Correlations that make electrons heavier are left out."], "structure": {"cell": {"a": 12.983, "b": 3.827, "c": 11.845, "beta": 103.72}, "sites": [["Y", "2a", 0, 0, 0], ["Y", "4i", 0.1142, 0, 0.4287], ["Y", "4i", 0.2908, 0, 0.1846], ["Se", "4i", 0.0418, 0, 0.7814], ["S", "2d", 0, 0.5, 0.5], ["S", "4i", 0.2618, 0, 0.6462], ["S", "4i", 0.3427, 0, 0.9491]], "relaxed_in": "r²SCAN", "starting_structure": "a calculated one from the Alexandria database"}, "values": {"plasma_frequency_eV": 2.1, "rms_fermi_velocity_1e5_m_per_s": 5.74, "resistivity_times_mean_free_path_1e-16_ohm_m2": 66.2, "lowest_plasma_frequency_eV": 0.84, "highest_plasma_frequency_eV": 3.27, "resistivity_times_mean_free_path_along_best_axis_1e-16_ohm_m2": 28.1, "resistivity_times_mean_free_path_along_worst_axis_1e-16_ohm_m2": 355}, "ground_state": {"method": "r²SCAN", "program": "dft", "energy_above_hull_meV_per_atom": 24, "magnetic_order": "none"}, "notes_on_the_results": {"notes": ["The plasma frequency is 3.27 eV along b, 1.36 at 8° from a and 0.84 at 8° from the normal to the ab plane, with a root mean square of 2.10. On their own k-mesh, these sums have 0.12 states per eV and atom at the Fermi level.", "The resistivity times λ is 28.1 × 10⁻¹⁶ Ω m² along b, 144 at 7° from a and 355 at 7° from the normal to the ab plane, with a harmonic mean of 66.2."]}, "run_times": {"this_property": ["r²SCAN single point with band energies, 5 runs (12 atoms, 160 k-points): from 12 s (bands at 69 k-points) to 22 s (bands at 514 k-points) on 16 vCPUs (AMD EPYC), summing to 93 s.", "BoltzTraP2, band interpolation and Boltzmann transport, 3 runs (12 atoms, 3 bands): from 2 s (69 irreducible k-points) to 4 s (514 irreducible k-points) on 4 vCPUs, summing to 9 s.", "Together these used 25 vCPU-minutes."]}}